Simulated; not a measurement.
{"formula": "YWB4", "space_group": "Pbam", "property": "phonon spectrum", "method": {"name": "harmonic phonons by finite displacements in r²SCAN", "program": "The DFT code for the forces and phonopy 4.13 for the interpolation, with our own scripts for the force constants and sums", "known_error": "In our tests of r²SCAN on insulators without moments, the highest optical frequency at Γ, without any longitudinal shift, was typically 1.3% from the measured one (91 crystals) and the entropy at 298 K 1.2% (62), with nine in ten within about 6 and 4%, but one soft polar mode was 30% too low."}, "notes": ["The force constants are from frozen waves at 9 distinct wavevectors, on a superlattice that is at least 14 Å across.", "The LO–TO splitting is from Born charges and ε∞ found by perturbation theory with r²SCAN.", "The sums over the modes are given whether or not the crystal survives to each temperature, and leave out anharmonicity and thermal expansion.", "An instability between the calculated wavevectors could be missed, as could a weak one to a uniform strain.", "The Debye temperature is that of a Debye spectrum with the same mean frequency, and can lie far from the usual one, which rests on the sound waves.", "The dispersion's lines are in the reciprocal axes of the conventional cell, and run from Γ up to the wave that doubles the primitive cell. A point with * is interpolated, which is least sure for the lowest branches, and can make a real mode imaginary. At ζ = 0 the longitudinal modes have their shift for that direction.", "Wavevectors q are in the reciprocal axes of the conventional cell.", "The values leave out spin–orbit coupling.", "The remaining notes are on the crystal's structure and ground state.", "In an intermetallic compound, boride, carbide or silicide of a transition metal, the gap in r²SCAN can be too wide as well as too narrow."], "structure": {"cell": {"a": 6.03, "b": 11.653, "c": 3.62}, "sites": [["Y", "4g", 0.1272, 0.1494, 0], ["W", "4g", 0.1297, 0.4161, 0], ["B", "4h", 0.024, 0.693, 0.5], ["B", "4h", 0.1136, 0.5472, 0.5], ["B", "4h", 0.1341, 0.9681, 0.5], ["B", "4h", 0.214, 0.8139, 0.5]], "relaxed_in": "r²SCAN", "starting_structure": "a calculated one from the Materials Project"}, "values": {"has_imaginary_modes": false, "highest_frequency_cm-1": 882, "optical_frequencies_at_gamma_cm-1": [109, 109, 148, 149, 151, 177, 178, 182, 184, 184, 186, 188, 188, 190, 194, 202, 214, 215, 219, 256, 258, 369, 379, 381, 419, 421, 435, 443, 458, 464, 481, 482, 483, 520, 534, 538, 542, 544, 554, 560, 567, 570, 584, 589, 601, 605, 616, 619, 620, 620, 622, 623, 637, 646, 690, 701, 704, 769, 771, 782, 783, 807, 808, 834, 837, 837, 851, 867, 876], "frequencies_at_zone_boundary_cm-1": {"q = (0, 1/2, 0)": [69, 69, 70, 70, 102, 102, 163, 163, 169, 169, 184, 184, 186, 186, 193, 193, 193, 193, 208, 208, 223, 223, 256, 256, 374, 374, 409, 409, 421, 421, 452, 452, 460, 460, 483, 483, 535, 535, 536, 536, 561, 561, 564, 564, 581, 581, 586, 586, 611, 611, 620, 620, 622, 622, 633, 633, 654, 654, 715, 715, 766, 766, 783, 783, 810, 810, 832, 832, 847, 847, 871, 871], "q = (1/2, 0, 0)": [114, 114, 119, 119, 143, 143, 158, 158, 159, 159, 171, 171, 173, 173, 189, 189, 193, 193, 213, 213, 221, 221, 254, 254, 396, 396, 435, 435, 449, 449, 451, 451, 472, 472, 474, 474, 501, 501, 529, 529, 532, 532, 568, 568, 571, 571, 579, 579, 615, 615, 622, 622, 637, 637, 643, 643, 677, 677, 687, 687, 732, 732, 774, 774, 813, 813, 833, 833, 852, 852, 882, 882], "q = (1/2, 1/2, 0)": [116, 116, 116, 116, 148, 148, 152, 152, 159, 159, 177, 177, 180, 180, 186, 186, 190, 190, 216, 216, 218, 218, 255, 255, 405, 405, 435, 435, 436, 436, 448, 448, 466, 466, 475, 475, 515, 515, 529, 529, 546, 546, 547, 547, 572, 572, 578, 578, 615, 615, 622, 622, 646, 646, 647, 647, 663, 663, 692, 692, 735, 735, 769, 769, 816, 816, 833, 833, 852, 852, 882, 882], "q = (0, 0, 1/2)": [138, 143, 145, 146, 150, 155, 164, 174, 180, 182, 188, 192, 194, 198, 202, 202, 205, 206, 210, 210, 211, 228, 251, 252, 354, 365, 381, 429, 442, 472, 475, 483, 490, 496, 500, 506, 517, 540, 554, 559, 565, 575, 577, 587, 592, 598, 602, 608, 612, 613, 621, 626, 637, 638, 640, 646, 648, 686, 686, 697, 753, 763, 767, 772, 794, 807, 807, 826, 835, 843, 870, 874], "q = (0, 1/2, 1/2)": [140, 140, 148, 148, 150, 150, 169, 169, 182, 182, 192, 192, 195, 195, 203, 203, 204, 204, 209, 209, 220, 220, 251, 251, 366, 366, 402, 402, 444, 444, 477, 477, 496, 496, 501, 501, 536, 536, 562, 562, 576, 576, 579, 579, 593, 593, 602, 602, 612, 612, 631, 631, 638, 638, 648, 648, 648, 648, 703, 703, 754, 754, 770, 770, 799, 799, 818, 818, 840, 840, 872, 872], "q = (1/2, 1/2, 1/2)": [141, 141, 152, 152, 160, 160, 169, 169, 181, 181, 189, 189, 194, 194, 205, 205, 206, 206, 207, 207, 208, 208, 251, 251, 407, 407, 439, 439, 456, 456, 476, 476, 496, 496, 499, 499, 507, 507, 542, 542, 551, 551, 587, 587, 599, 599, 602, 602, 632, 632, 642, 642, 647, 647, 647, 647, 660, 660, 685, 685, 729, 729, 758, 758, 805, 805, 834, 834, 844, 844, 854, 854], "q = (1/2, 0, 1/2)": [144, 144, 148, 148, 159, 159, 175, 175, 176, 176, 191, 191, 194, 194, 204, 204, 206, 206, 206, 206, 208, 208, 251, 251, 394, 394, 451, 451, 469, 469, 476, 476, 494, 494, 498, 498, 501, 501, 528, 528, 564, 564, 587, 587, 597, 597, 603, 603, 620, 620, 642, 642, 646, 646, 648, 648, 672, 672, 685, 685, 723, 723, 760, 760, 804, 804, 834, 834, 844, 844, 855, 855]}, "dispersion_cm-1": {"(ζ, 0, 0)": {"ζ = 0": [0, 0, 0, 109, 109, 148, 149, 151, 178, 182, 183, 184, 184, 186, 188, 188, 190, 194, 202, 214, 219, 230, 256, 258, 369, 379, 381, 419, 421, 435, 443, 458, 464, 481, 482, 483, 520, 534, 538, 542, 544, 554, 560, 567, 570, 584, 589, 601, 605, 616, 619, 620, 620, 622, 623, 638, 646, 690, 701, 704, 769, 771, 782, 783, 807, 808, 834, 837, 837, 851, 867, 876], "ζ = 1/4*": [66, 70, 99, 117, 127, 137, 154, 156, 170, 175, 175, 179, 180, 182, 189, 191, 192, 195, 202, 216, 219, 227, 255, 257, 382, 387, 401, 422, 426, 457, 458, 460, 464, 477, 478, 481, 492, 524, 530, 533, 534, 558, 558, 567, 570, 578, 585, 587, 607, 617, 619, 620, 621, 622, 640, 650, 663, 687, 701, 701, 739, 743, 771, 788, 812, 815, 832, 837, 841, 854, 877, 877], "ζ = 1/2": [114, 114, 119, 119, 143, 143, 158, 158, 159, 159, 171, 171, 173, 173, 189, 189, 193, 193, 213, 213, 221, 221, 254, 254, 396, 396, 435, 435, 449, 449, 451, 451, 472, 472, 474, 474, 501, 501, 529, 529, 532, 532, 568, 568, 571, 571, 579, 579, 615, 615, 622, 622, 637, 637, 643, 643, 677, 677, 687, 687, 732, 732, 774, 774, 813, 813, 833, 833, 852, 852, 882, 882]}, "(0, ζ, 0)": {"ζ = 0": [0, 0, 0, 109, 109, 148, 149, 151, 177, 178, 183, 184, 184, 186, 188, 190, 194, 198, 202, 214, 215, 227, 256, 258, 369, 379, 381, 419, 421, 435, 447, 458, 464, 481, 482, 483, 520, 534, 538, 542, 544, 554, 560, 567, 570, 584, 589, 601, 605, 616, 619, 620, 620, 622, 623, 637, 646, 690, 701, 705, 769, 771, 782, 783, 807, 808, 834, 837, 837, 851, 867, 876], "ζ = 1/4*": [36, 36, 55, 96, 97, 136, 154, 157, 171, 179, 182, 183, 184, 190, 191, 191, 194, 194, 206, 210, 220, 226, 256, 258, 370, 378, 387, 420, 421, 430, 449, 459, 462, 463, 482, 483, 533, 535, 537, 538, 554, 557, 561, 565, 568, 585, 588, 595, 605, 620, 620, 622, 623, 624, 625, 634, 640, 680, 700, 717, 767, 768, 783, 783, 808, 809, 833, 833, 842, 850, 868, 874], "ζ = 1/2": [69, 69, 70, 70, 102, 102, 163, 163, 169, 169, 184, 184, 186, 186, 193, 193, 193, 193, 208, 208, 223, 223, 256, 256, 374, 374, 409, 409, 421, 421, 452, 452, 460, 460, 483, 483, 535, 535, 536, 536, 561, 561, 564, 564, 581, 581, 586, 586, 611, 611, 620, 620, 622, 622, 633, 633, 654, 654, 715, 715, 766, 766, 783, 783, 810, 810, 832, 832, 847, 847, 871, 871]}, "(0, 0, ζ)": {"ζ = 0": [0, 0, 0, 109, 109, 148, 149, 151, 177, 178, 183, 184, 186, 188, 188, 190, 194, 196, 202, 214, 215, 219, 256, 258, 369, 379, 381, 419, 421, 435, 443, 458, 464, 482, 482, 483, 520, 534, 538, 542, 544, 554, 566, 567, 570, 584, 589, 601, 605, 616, 619, 620, 620, 622, 623, 637, 646, 690, 701, 704, 769, 771, 782, 783, 807, 808, 834, 837, 837, 851, 867, 876], "ζ = 1/4*": [102, 104, 130, 132, 149, 152, 156, 173, 175, 176, 182, 184, 189, 192, 193, 195, 197, 199, 203, 208, 211, 214, 252, 254, 359, 370, 380, 431, 440, 451, 463, 473, 478, 482, 490, 491, 520, 540, 549, 556, 557, 558, 564, 582, 583, 593, 597, 600, 603, 615, 617, 627, 630, 630, 636, 643, 643, 690, 696, 698, 760, 771, 771, 774, 799, 806, 821, 830, 837, 848, 868, 873], "ζ = 1/2": [138, 143, 145, 146, 150, 155, 164, 174, 180, 182, 188, 192, 194, 198, 202, 202, 205, 206, 210, 210, 211, 228, 251, 252, 354, 365, 381, 429, 442, 472, 475, 483, 490, 496, 500, 506, 517, 540, 554, 559, 565, 575, 577, 587, 592, 598, 602, 608, 612, 613, 621, 626, 637, 638, 640, 646, 648, 686, 686, 697, 753, 763, 767, 772, 794, 807, 807, 826, 835, 843, 870, 874]}}, "density_of_states": {"bin_width_cm-1": 50, "percent_of_modes": [0, 1, 6, 16, 7, 3, 0, 3, 4, 10, 6, 10, 12, 5, 3, 4, 8, 3]}, "mean_frequency_cm-1": 471, "mean_frequency_by_element_cm-1": {"Y": 192, "W": 185, "B": 613}, "debye_temperature_of_the_mean_frequency_K": 904, "widest_gap_cm-1": 96, "branch_groups": [{"branches": 22, "range_cm-1": [0, 230], "kinetic_energy_percent": {"Y": 53, "W": 44}}, {"branches": 2, "range_cm-1": [251, 258], "kinetic_energy_percent": {"W": 94}}, {"branches": 48, "range_cm-1": [354, 882], "kinetic_energy_percent": {"B": 99}}], "zero_point_energy_meV_per_atom": 87.7, "vibrational_free_energy_meV_per_atom": {"50 K": 88, "100 K": 87, "200 K": 81, "298 K": 70, "600 K": 3, "1000 K": -137}, "vibrational_entropy_J_per_K_mol_atoms": {"50 K": 0.5, "100 K": 2.7, "200 K": 8.4, "298 K": 13.9, "600 K": 27.6, "1000 K": 39.4}, "isochoric_heat_capacity_J_per_K_mol_atoms": {"50 K": 1.5, "100 K": 5.3, "200 K": 11.6, "298 K": 16.3, "600 K": 22.0, "1000 K": 23.8}, "isochoric_specific_heat_at_298_K_J_per_g_K": 0.309, "mean_on_site_force_constant_N_per_m": {"Y": 204, "W": 426, "B": 253}, "rms_displacement_along_one_axis_at_298_K_Å": {"Y": 0.052, "W": 0.041, "B": 0.06}, "rms_displacement_along_one_axis_at_0_K_Å": {"Y": 0.032, "W": 0.024, "B": 0.052}, "rms_displacement_by_axis_at_298_K_Å": {"Y": {"a": 0.053, "b": 0.053, "c": 0.052}, "W": {"a": 0.041, "b": 0.041, "c": 0.042}, "B": {"a": 0.058, "b": 0.058, "c": 0.063}}}, "ground_state": {"method": "r²SCAN", "program": "dft", "energy_above_hull_meV_per_atom": 0, "magnetic_order": "none"}, "notes_on_the_results": {"notes": ["The optical frequencies at Γ are without the shift of the longitudinal modes, which takes none above the highest.", "The zone's boundary is listed only where a wave doubles the cell. The softest mode there has 63% of its kinetic energy on W, 26% on Y and 11% on B, and moves the atoms mostly along c."]}, "run_times": {"this_property": ["r²SCAN single point, 105 runs: from 15 s (24 atoms, 240 k-points) to 96 s (48 atoms, 120 k-points) on 16 vCPUs (AMD EPYC), summing to 1.7 h.", "r²SCAN single point, 36 runs (96 atoms, 60 k-points): 93 s to 3.1 min each on 16 vCPUs, summing to 77 min.", "r²SCAN DFPT permittivity and Born charges with their ground state (24 atoms, 162 k-points, 750-point k-mesh for the density and further k-points of its own for the field's response): 95 s on 16 vCPUs (AMD EPYC).", "phonopy, phonon spectrum and thermal properties from given force constants (24 atoms): 10 s on 4 vCPUs (Intel Xeon).", "phonopy, phonon density of states from given force constants (24 atoms): 3 s on 4 vCPUs (Intel Xeon).", "phonopy, phonon dispersion from given force constants (24 atoms): 2 s on 4 vCPUs (Intel Xeon).", "Together these used 49 vCPU-hours."]}}